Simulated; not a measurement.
{"formula": "RbKFeO3", "space_group": "P-1", "property": "magnetocrystalline anisotropy and orbital moments", "method": {"name": "r²SCAN with spin–orbit coupling, in the projected form, by second variation", "program": "dft", "known_error": "Our tests hardly cover such a crystal, and so don't give its error. r²SCAN has no unique form for spins that can tilt. On 60 random magnets with small cells, in the DFT code but with older PAW data and coarser k-meshes, the spin–orbit part in its multicollinear form, which we trust less, differed from the projected form's by a median of 21%, and had the other sign for 6. In the projected form, second variation came within 10% of self-consistent runs for 56 of the 58 of those that had both."}, "notes": ["These values belong to the calculated collinear order, which may well not be the real one, and another order would have others.", "None of the insulators with first-row d³ or high-spin d⁵ ions that we set against measurement had a measured anisotropy over 0.3 meV per magnetic atom. Where the calculated one was larger, PBE and r²SCAN have differed by as much as a factor of two or three.", "The anisotropy is for 0 K, and includes the dipolar energy. We haven't tested the orbital moments against measurements.", "An element's sites are numbered as they come in the structure.", "The remaining notes are on the crystal's structure and ground state.", "In our tests on oxides, the gap in r²SCAN with a U missed measured ones by 0.5 eV on average, and was about as often too wide as too narrow.", "r²SCAN+U can choose the wrong magnetic order, or give one to a crystal that really has none."], "caution": "Some of these results are doubtful; see the notes after them.", "structure": {"cell": {"a": 5.312, "b": 6.116, "c": 6.459, "alpha": 69.85, "beta": 84.89, "gamma": 81.8}, "sites": [["Rb", "2i", 0.238, 0.2035, 0.009], ["K", "2i", 0.2933, 0.5353, 0.3099], ["Fe", "2i", 0.2506, 0.9393, 0.596], ["O", "2i", 0.0054, 0.795, 0.5186], ["O", "2i", 0.2818, 0.7366, 0.8702], ["O", "2i", 0.4834, 0.1291, 0.6182]], "relaxed_in": "r²SCAN+U (U = 2.5 eV on Fe)", "starting_structure": "a calculated one from the Alexandria database"}, "values": {"anisotropy_constant_MJ_per_m3": 0.8, "anisotropy_energy_meV_per_magnetic_atom": 0.49, "easy_axis": "[1 −0.61 −0.61]", "hard_axis": "[1 0.62 0.24]", "direction_is_clear_of_the_known_error": null, "orbital_moments_μB": {"spins along [1 −0.61 −0.61]": {"Fe": 0.001, "O1": -0.001, "O2": 0.006, "O3": -0.003}, "spins along [0.24 −0.94 1]": {"Fe": 0.009, "O1": -0.003, "O2": -0.001, "O3": -0.002}}}, "ground_state": {"method": "r²SCAN+U", "program": "dft", "energy_above_hull_meV_per_atom": 17, "magnetic_order": "antiferromagnetic"}, "notes_on_the_results": {"notes": ["In the calculated order, spins are opposed in all of the Fe–Fe pairs at 2.91 Å and in all at 2.93 Å. The real crystal's pattern can be another.", "These values may be far off, even in sign, since it is an insulator whose Fe has 4 of one spin's d orbitals, and none of the other's, over 80% full.", "Spin–orbit coupling is added to the collinear state by second variation. In r²SCAN the spin moments within atomic spheres are Fe ±2.90, O1 ±0.06, O2 ±0.23, O3 ±0.08 μB. This calculation leaves out the U, so its moments and gap differ from the ground state's. Without spin–orbit coupling, and on a rough k-mesh, the gap is about 1.4 eV.", "The easiest direction comes out as [1 −0.61 −0.61]. Spins along [0.24 −0.94 1] cost 0.49 meV per magnetic atom more, and along [1 0.62 0.24], the hardest, 0.68. The barrier between the first two is K = 0.80 MJ/m³.", "In meV per magnetic atom, the energy along [0.24 −0.94 1] less that along [1 −0.61 −0.61] is made of +0.51 from spin–orbit coupling in second variation and −0.02 from the dipolar fields between the atoms (without a sample's shape). Half the change in each element's spin–orbit energy is Rb −0.01, K +0.00, Fe +0.50, O +0.02. That splits what two elements cause together equally between them, and would add up to the first part if second order were exact.", "Orbital moments are means over a site's atoms, projected on orthogonalised (Löwdin) atomic orbitals, in second variation, and positive where parallel to the atom's spin.", "The dipolar part is summed over the spin density of the run without spin–orbit coupling. It leaves out each atom's field on itself, taking an atom to be all the points that lie nearest to it. With touching spheres as the atoms, it would be −0.01 meV per magnetic atom, in place of −0.02.", "In its projected form, r²SCAN sees the spin density only along the direction that is being tested, so a tilt of the spins away from that direction has no exchange field.", "The finest k-mesh has 384 points, with a smearing of 0.05 eV. The directions are compared by their free energies at that smearing. The PAW data and the cutoff, of 594 eV, are the defaults of the DFT code."]}, "run_times": {"this_property": ["r²SCAN single point (12 atoms, 48 k-points, spin-polarised): 67 s on 4 vCPUs (Intel Xeon).", "NumPy and SciPy, dipolar sum over the spin density: 14 s on 4 vCPUs (Intel Xeon).", "r²SCAN single point with force-theorem magnetic anisotropy, continued from the converged state, 2 runs (12 atoms, 48 k-points, spin-polarised): 97 s and 9.4 min (384-point k-mesh for the non-self-consistent bands) on 4 vCPUs (Intel Xeon).", "Together these used 49 vCPU-minutes."]}}